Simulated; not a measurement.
{"formula": "Sr3Pt4As4", "space_group": "Immm", "property": "electric field gradients and quadrupole couplings", "method": {"name": "r²SCAN", "program": "dft", "known_error": "In our tests on 74 crystals, 83 quadrupole couplings of various elements lay typically 10% from the measured ones, and within 25% four times in five, though small ones can be far off."}, "notes": ["The gradients are for atoms at rest. Vzz is the tensor's principal value of largest size. A coupling is the size of eQVzz/h, for the isotope's tabulated quadrupole moment Q (Stone, IAEA, INDC(NDS)-0833, 2021). A site's number counts its element's sites in the structure's order.", "Spin–orbit coupling is left out, which can move the gradients at and beside Pt. In our tests it moved some heavy elements' by next to nothing, and Bi's in Bi₂Se₃ by over half."], "caution": "Some of these results are doubtful; see the notes after them.", "structure": {"cell": {"a": 4.459, "b": 4.555, "c": 24.214}, "sites": [["Sr", "2a", 0, 0, 0], ["Sr", "4j", 0.5, 0, 0.1486], ["Pt", "4i", 0, 0, 0.4437], ["Pt", "4j", 0.5, 0, 0.2973], ["As", "4i", 0, 0, 0.2486], ["As", "4j", 0.5, 0, 0.4023]], "relaxed_in": "r²SCAN", "starting_structure": "a calculated one from the Alexandria database"}, "values": {"sites": {"Sr1": {"Vzz_1e21_V_per_m2": 3.99, "asymmetry": 0.87, "isotope": "87Sr", "quadrupole_coupling_size_MHz": 29.4, "highest_NQR_line_MHz": 4.58}, "Sr2": {"Vzz_1e21_V_per_m2": -1.83, "asymmetry": 0.9, "isotope": "87Sr", "quadrupole_coupling_size_MHz": 13.5, "highest_NQR_line_MHz": 2.1}, "Pt1": {"Vzz_1e21_V_per_m2": null}, "Pt2": {"Vzz_1e21_V_per_m2": null}, "As1": {"Vzz_1e21_V_per_m2": -10.4, "asymmetry": 0.23, "Vzz_axis": "along c", "isotope": "75As", "quadrupole_coupling_size_MHz": 78.3, "highest_NQR_line_MHz": 39.5}, "As2": {"Vzz_1e21_V_per_m2": -7.84, "asymmetry": 0.03, "Vzz_axis": "along b", "isotope": "75As", "quadrupole_coupling_size_MHz": 59.0, "highest_NQR_line_MHz": 29.5}}}, "ground_state": {"method": "r²SCAN", "program": "dft", "energy_above_hull_meV_per_atom": 74, "magnetic_order": "none"}, "notes_on_the_results": {"notes": ["In 10²¹ V/m², Vzz comes out as −22.3 (asymmetry 0.77) at Pt1 and −5.88 (asymmetry 0.61) at Pt2. That isn't given as a value, since it's what is left of large parts that cancel, on which our codes have disagreed.", "By Löwdin's projections, As1's p orbital along the axis of Vzz holds 1.28 electrons, and the two across it 1.10 each on average; As2's p orbital along the axis of Vzz holds 1.36 electrons, and the two across it 1.19 each on average. These counts move charge from anions to cations, so they compare only between sites with like neighbours, and to about 0.03 electron. In our tests an imbalance of under 0.2 electron followed the gradient poorly.", "At Sr1 and Sr2, a coarser mesh of k-points may change the gradient by up to a quarter, or by 0.04 × 10²¹ V/m² where it is small.", "Where the asymmetry is near 1, Vzz's sign and axis say little.", "The remaining notes are on the crystal's structure and ground state.", "Another structure of this formula, one from OQMD in space group Pmmm, lies 33 meV per atom below the crystal."]}, "run_times": {"this_property": ["r²SCAN single point with electric field gradients, 2 runs (11 atoms): 11 s (432 k-points) and 24 s (800 k-points) on 16 vCPUs (Intel Xeon).", "r²SCAN single point (11 atoms, 432 k-points): 11 s on 16 vCPUs (AMD EPYC).", "Together these used 12 vCPU-minutes."]}}